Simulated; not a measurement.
{"formula": "RuPd2Pt", "space_group": "P4mm", "property": "magnetic ground state among collinear orders", "method": {"name": "r²SCAN", "program": "dft", "known_error": "On metals with no moment on V to Ni or in an f shell in our tests, it told rightly whether a magnet has a net moment or is an antiferromagnet in 4 of 7, gave moments to 7 of 18 that have no magnetic order, and made weak magnets' moments several times too large. Its competing phases and elements may have used any of our builds. Put on one zero, their energies agreed within 0.13 meV per atom in nine of ten, but about one magnetic run in fifty ended in another state."}, "notes": ["The values leave out spin–orbit coupling.", "This is the lowest state found from nine collinear starts."], "values": {"magnetic_order": "none", "kind_of_order_is_decided_in_this_method": true, "net_moment_μB_per_formula_unit": 0.0}, "structure": {"cell": {"a": 2.742, "c": 7.778}, "sites": [["Ru", "1a", 0, 0, 0], ["Pd", "1a", 0, 0, 0.5001], ["Pd", "1b", 0.5, 0.5, 0.76], ["Pt", "1b", 0.5, 0.5, 0.2379]], "relaxed_in": "r²SCAN", "starting_structure": "a calculated one from the Alexandria database"}, "ground_state": {"method": "r²SCAN", "program": "dft", "energy_above_hull_meV_per_atom": 62}}